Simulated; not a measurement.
{"formula": "ScCo3C", "space_group": "Pm-3m", "property": "surface energy and work function", "of": {"face": "(1 1 0)", "termination": "half a plane of Co, with ScCoC at 1.36 Å beneath it as cut"}, "method": {"name": "r²SCAN on a slab", "program": "dft", "known_error": "In our r²SCAN tests on four faces of Fe and Ni, work functions were 0.25 to 1.0 eV too low, and Fe's mean surface energy matched measurement; other magnets' are untested."}, "notes": ["The slab was started in the crystal's magnetic order, and no other was tried at the face.", "The surface stress is rough: in our test on one face of a metal, it went from 0.8 to 1.9 N/m with the mesh and the thickness.", "The moments are sizes, for each element's outermost atoms, however deep those lie. Each is within a sphere whose radius is about 0.4 of its atom's shortest bond, so a change in that bond at the face changes the value by that alone.", "The cut leaves half of one plane on each side, and a face that ends in a whole plane can have very different values.", "The cut breaks 28.9 Co–Co (2.71 Å), 28.9 Sc–Co (2.71 Å) and 9.6 Co–C (1.92 Å) bonds per nm², for the two new faces together.", "The slab is bare and stoichiometric. A learned potential (PET-OMat) chose its cut and starting positions, from which r²SCAN relaxed it. A reconstruction may have been missed, and no other thickness was tried.", "The remaining notes are on the crystal's structure and ground state.", "r²SCAN puts the magnetic metals Cr, Fe and Co too low in energy beside many of their compounds, so one that has been made can seem unstable, most of all where that element is among its competing phases.", "r²SCAN can give a metal moments that are too large, or that the real one lacks, and can choose the wrong order."], "caution": "Some of these results are doubtful; see the notes after them.", "structure": {"cell": {"a": 3.833}, "sites": [["Sc", "1a", 0, 0, 0], ["Co", "3c", 0, 0.5, 0.5], ["C", "1b", 0.5, 0.5, 0.5]], "relaxed_in": "r²SCAN", "starting_structure": "a calculated one from the Materials Project", "slab": {"atoms": 40, "thickness_A": 10.8, "surface_cell": {"a": 5.42, "b": 7.67, "gamma": 90.0}}}, "values": {"surface_energy_J_per_m2": 2.51, "work_function_eV": 4.13, "tensile_surface_stress_averaged_over_directions_N_per_m": 2.5, "outer_atoms_move_out_from_slab_middle_A": {"Co": -0.19}, "moment_within_spheres_of_topmost_atoms_μB": {"Co": 1.55}, "their_moment_within_spheres_in_the_crystal_μB": {"Co": 1.24}}, "ground_state": {"method": "r²SCAN", "program": "dft", "energy_above_hull_meV_per_atom": 84, "magnetic_order": "ferromagnetic"}, "notes_on_the_results": {"notes": ["Those differ slightly, which adds to the error of any difference between the runs, and can by itself fail a check.", "Another cut of this face gives 2.49 J/m², as the mean of its two sides."]}, "run_times": {"this_property": ["The learned potential PET-OMat, first guess at the structure, which DFT may not use (5 atoms): 9 s on 4 vCPUs (AMD EPYC).", "The learned potential PET-OMat, screening and relaxations of candidate slabs, 3 runs (at most 96 atoms): from 26 s (1 face) to 1.9 min (7 faces) on 16 vCPUs (AMD EPYC), summing to 3.0 min.", "r²SCAN relaxation in a fixed cell, 4 runs (spin-polarised, cell with vacuum): from 35 s (15 atoms, 100 k-points, 6 steps) to 4.0 min (50 atoms, 28 k-points, 6 steps) on 16 vCPUs (AMD EPYC), summing to 6.9 min.", "r²SCAN single point, 7 runs (spin-polarised): from 27 s (15 atoms, 225 k-points, cell with vacuum) to 3.0 min (50 atoms, 60 k-points, cell with vacuum) on 16 vCPUs (AMD EPYC), summing to 9.2 min.", "r²SCAN single point, 3 runs (5 atoms, spin-polarised): from 22 s (3,825 k-points) to 49 s (3,600 k-points) on 4 vCPUs (AMD EPYC), summing to 94 s.", "r²SCAN relaxation in a fixed cell, with its SCF unconverged (20 atoms, 70 k-points, spin-polarised, cell with vacuum): 7.8 min on 16 vCPUs (AMD EPYC).", "r²SCAN relaxation in a fixed cell (20 atoms, 70 k-points, spin-polarised, cell with vacuum, 6 steps): 26 min on 16 vCPUs (AMD EPYC).", "Together these used 14 vCPU-hours.", "These runs were for 5 cuts of its faces together."]}}